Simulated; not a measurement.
{"formula": "ErAgPb", "space_group": "P-62m", "property": "surface energy and work function", "of": {"face": "(1 1 -2 1)", "terminations": ["half a plane of AgPb, with Er at 0.43 Å beneath it as cut", "half a plane of AgPb, with 2 Pb at 1.43 Å beneath it as cut"]}, "method": {"name": "r²SCAN on a slab", "program": "our DFT code", "known_error": "In our r²SCAN tests, work functions were 0.2 eV too low on average and up to 0.7 (37 faces of 16 crystals), and five elements' mean surface energies within 21% of measurement; compounds' are untested."}, "notes": ["The surface stress is rough: in our test on one face of a metal, it went from 0.8 to 1.9 N/m with the mesh and the thickness.", "The cut leaves half of one plane on each side, and a face that ends in a whole plane can have very different values.", "The cut breaks 13.3 Er–Ag (3.31 to 3.56 Å), 10.0 Er–Pb (3.16 to 3.18 Å), 8.0 Ag–Pb (2.86 to 2.90 Å), 5.3 Er–Er (3.85 Å) and 1.3 Ag–Ag (3.19 Å) bonds per nm², for the two new faces together.", "The slab's two sides differ, so its energy and stress are their means, and any pair of numbers is in the order of the terminations.", "The slab is bare and stoichiometric. A learned potential (PET-OMat) chose its cut and starting positions, from which r²SCAN relaxed it, with its middle held. A reconstruction may have been missed, and no other thickness was tried.", "The values leave out spin–orbit coupling.", "The remaining notes are on the crystal's structure and ground state.", "A real form can lie above another if it is made at high pressure or temperature. DFT can also misrank two forms, as r²SCAN puts rutile above anatase, and hcp Co above bcc.", "Er is calculated as trivalent, with its 4f electrons held in the core, so their moment and levels are left out. Its PAW file is pslibrary's, regenerated with an added f projector that was set by agreement with VASP.", "The ground state's values with spin–orbit coupling are our DFT code's without it, plus the changes that VASP finds in r²SCAN, since our DFT code can't add it with our PAW files that hold 4f electrons in the core."], "caution": "Some of these results are doubtful; see the notes after them.", "values": {"mean_surface_energy_J_per_m2": 1.04, "work_function_eV": [3.67, 4.2], "mean_tensile_surface_stress_averaged_over_directions_N_per_m": 1.0, "outer_atoms_move_out_from_slab_middle_A": [{"Ag": -0.4, "Pb": 0.22}, {"Ag": -0.18, "Pb": 0.48}]}, "structure": {"cell": {"a": 7.456, "c": 4.486}, "sites": [["Er", "3f", 0.4267, 0, 0], ["Ag", "3g", 0.7527, 0, 0.5], ["Pb", "1a", 0, 0, 0], ["Pb", "2d", "1/3", "2/3", 0.5]], "relaxed_in": "r²SCAN", "starting_structure": "a calculated one from the Materials Project", "slab": {"atoms": 72, "thickness_A": 11.5, "surface_cell": {"a": 8.7, "b": 17.4, "gamma": 84.2}}}, "ground_state": {"method": "r²SCAN", "program": "our DFT code", "energy_above_hull_meV_per_atom": 23, "magnetic_order_without_4f_moments": "none"}, "notes_on_the_results": {"notes": ["Relaxing forms new Er–Pb bonds of 3.19 Å in place of severed ones.", "It moves Pb atoms by up to 2.1 Å, so the values are of a face that has rearranged, and may no longer end as it was cut.", "Another cut of this face gives 0.97 J/m², as the mean of its two sides.", "The remaining notes are on the crystal's structure and ground state.", "The crystal lies 23 meV per atom above another structure of this formula, one built by analogy with a form of HoAgPb, in space group P6_3mc."]}, "run_times": {"this_property": ["The learned potential PET-OMat, first guess at the structure, which DFT may not use (9 atoms): 10 s on 4 vCPUs (Intel Xeon).", "The learned potential PET-OMat, screening and relaxations of candidate slabs, 3 runs (at most 112 atoms): from 41 s (1 face) to 5.2 min (11 faces) on 16 vCPUs (AMD EPYC), summing to 7.3 min.", "Our DFT code, r²SCAN relaxation in a fixed cell, 6 runs (cell with vacuum): from 24 s (27 atoms, 25 k-points, 4 steps) to 22 min (72 atoms, 15 k-points, 13 steps) on 16 vCPUs (Intel Xeon), summing to 28 min.", "Our DFT code, r²SCAN single point, 8 runs: from 48 s (18 atoms, 616 k-points) to 9.3 min (72 atoms, 28 k-points, cell with vacuum) on 16 vCPUs, summing to 21 min.", "Our DFT code, r²SCAN single point, 3 runs (9 atoms): from 65 s (960 k-points) to 4.6 min (1,127 k-points) on 4 vCPUs (Intel Xeon), summing to 9.7 min.", "Together these used 16 vCPU-hours.", "These runs were for 6 cuts of its faces together."]}}